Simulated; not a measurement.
{"formula": "HgCdNiF6", "space_group": "P-31c", "property": "magnetic ground state among collinear orders", "method": {"name": "r²SCAN+U (U = 2.4 eV on Ni)", "program": "dft", "known_error": "On oxides and halides with a U in our tests, it told rightly whether a magnet has a net moment or is an antiferromagnet in 158 of 184, missed measured ordered moments by 0.3 μB on average, and gave an order to 10 of 11 that really have none. Its competing phases and elements may have used any of our builds. Put on one zero, their energies agreed within 0.13 meV per atom in nine of ten, but about one magnetic run in fifty ended in another state."}, "notes": ["The moments are spins alone, and a site's is that within a sphere whose radius is about 0.4 of its atom's shortest bond.", "The values with spin–orbit coupling rest on a further run, with no atom moved and the spins started along c. All the others leave it out.", "In our tests on five chlorides and bromides, the gap in r²SCAN with a U was up to 1.5 eV too narrow. We have tested no fluoride, whose gap may be several eV too narrow."], "caution": "Some of these results are doubtful; see the notes after them.", "values": {"magnetic_order": "antiferromagnetic", "kind_of_order_is_decided_in_this_method": true, "net_moment_μB_per_formula_unit": 0.0, "site_moments_μB": {"Ni": [1.75, -1.75]}, "with_spin_orbit": {"sizes_of_spin_moments_μB": {"Ni": 1.75}}, "without_it_on_the_same_k_points": {"sizes_of_spin_moments_μB": {"Ni": 1.75}}, "list_of_orders": [{"order": "the ground state's order (spins opposed in all of the Ni–Ni pairs at 5.59 Å and none at 5.61 Å)", "energy_meV_per_magnetic_atom": -0.5}, {"order": "spins opposed in 2/3 of the Ni–Ni pairs at 5.59 Å and 2/3 at 5.61 Å", "energy_meV_per_magnetic_atom": -0.5}, {"order": "spins opposed in half of the Ni–Ni pairs at 5.59 Å and 2/3 at 5.61 Å", "energy_meV_per_magnetic_atom": -0.4}, {"order": "spins opposed in 1/3 of the Ni–Ni pairs at 5.59 Å and 2/3 at 5.61 Å", "energy_meV_per_magnetic_atom": -0.3}, {"order": "parallel spins", "energy_meV_per_magnetic_atom": 0}]}, "structure": {"cell": {"a": 5.606, "c": 9.117}, "sites": [["Hg", "2c", "1/3", "2/3", 0.25], ["Cd", "2b", 0, 0, 0], ["Ni", "2d", "2/3", "1/3", 0.25], ["F", "12i", 0.0404, 0.3597, 0.6294]], "relaxed_in": "r²SCAN+U (U = 2.4 eV on Ni)", "starting_structure": "a calculated one from the Alexandria database"}, "ground_state": {"method": "r²SCAN+U", "program": "dft", "energy_above_hull_meV_per_atom": 54}, "notes_on_the_results": {"notes": ["By their coarse meshes of k-points, the list's energies can be several meV off.", "The lowest orders that were compared lie within 1 meV per magnetic atom of each other, so in this method the crystal would order only below about 10 K, if at all, unless other pairs of spins couple more strongly.", "Spins are opposed in all of the Ni–Ni pairs at 5.59 Å and in none at 5.61 Å. The spins form alternating (001) layers, 4.6 Å apart.", "This is the lowest state found from seven collinear starts. The list's distances and energies, per Ni, are from rougher runs with fewer k-points, on the structure relaxed from parallel spins. With the full k-points, and relaxed only where that promised a gain, this state lies 0.5 meV per Ni below parallel spins. Relaxing this order promised next to no gain, so its structure is the one to which the parallel start relaxed. The list leaves out further states, from −0.3 up."]}}